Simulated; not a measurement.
{"pair": "O–Ir", "atomic_numbers": [8, 77], "series": ["Short-range repulsion between O and another atom", "Short-range repulsion between Ir and another atom"], "about": "The energy of two neutral atoms as they're pushed together, over that of the separate atoms in the same method. It sets how an ion scatters and slows in plasma etching, sputtering and implantation. Each value is that of the lowest electronic state found with the nuclei at rest. A real collision can be too fast to stay in that state, and can eject electrons, and in a solid the neighbours change the last few eV.", "method": "All-electron calculations in PySCF, spin-unrestricted, with scalar relativity (spin-free X2C), Gaussian nuclei, density fitting and no spin–orbit coupling. The basis is Dyall's uncontracted all-electron triple-zeta one, to which we added even-tempered diffuse functions, and d and f functions in its gaps. It has no counterpoise correction. Of the functionals, r²SCAN is the main one, and only ωB97M-V has a term for dispersion.", "search": "At each distance r²SCAN searched the spins and the numbers of filled σ, π, δ and φ orbitals, in the like double-zeta basis, with real orbitals and the symmetry C2v. It moved one electron at a time, tried the neighbouring distances' configurations and orbitals, and tried opposite spins on the two atoms. The other methods ranked up to twelve of its configurations within 2 eV of its lowest, in that basis. Its own lowest few and each of theirs were then run in the triple-zeta basis, where each method gives its lowest. They all start from r²SCAN's orbitals, so they can miss a state that it puts higher or lacks, as where Hartree–Fock would part the two spins further, or slide into another of the same symmetry. No solution's stability was tested, so one may be a saddle point, and too high. For each free atom, up to eight within 2 eV were run in every method. A d-block atom was also run from every high-spin filling of its s and d orbitals, and of their hybrids. Under about 100 eV, Hartree–Fock then made a like search of its own for the pair, and gives the lower of its two results. MP2 and CCSD(T) weren't run on that search's states.", "correlated_methods": "CCSD(T) is unrestricted MP2 in the triple-zeta basis, plus the difference between CCSD(T) and MP2 in the double-zeta one, without its highest empty orbitals. For the pair it's the lowest over the configurations that are lowest in r²SCAN, ωB97M-V or MP2. A run with an amplitude over 0.6 has broken down, and isn't counted, for the pair or for an atom. CCSD(T) also needs the same Hartree–Fock determinant in both bases. So under 100 eV it isn't given where a jump in the difference between their MP2 correlation energies suggests otherwise, as at about 0.2% of points. MP2 and CCSD(T) correlate the outer 15 of the 85 electrons, and are given only at distances where a gap still lies between those and the rest. In MP2 tests of four heavy pairs that freeze shallow shells, that raised the repulsion by up to 4% at 20 to 110 eV, and by up to 16% at a few eV.", "formulas": "ZBL, Kr–C and Molière aren't calculations of this pair. They're the general screened Coulomb formulas that simulators of sputtering and implantation use, with the last two on Firsov's screening length, as in SDTrimSP's manual (Mutzke et al., report IPP 2019-02).", "numerical_checks": "A sample of 89 pairs was searched again, about twice as widely. Atoms with open d shells are the hardest to search, and there is one such atom in 39 of those pairs, and two in 14. Of the sample's 1845 distances, the second search was over 0.05 eV lower at 5 (at worst by 0.08 eV, for Mg–La at 2.2 Å, or 4% of its energy of 2.11 eV), and the first at 4 (at worst by 0.12 eV, for Br–Zr at 2 Å, or 7.1% of its energy of -1.67 eV). At 24 test geometries of 12 pairs, a much finer grid, exact integrals on the same density, and dropping fewer nearly dependent functions each moved r²SCAN's repulsion by at most 0.004 eV, and at most 0.7%.", "lab_check": "This sort of pair hasn't been checked against measurements, which we have only for pairs of noble gases. Pairs of noble gases missed our check against 26 curves of 14 pairs, which were fitted to the scattering of fast beams between 1954 and 1974, and mostly come from one review (Leonas, Sov. Phys. Usp. 15, 266 (1973)). At the middles of those curves, from 0.4 to 78 eV, r²SCAN's closest approach is off by a mean 5.4% (the mark was 5%, the signed mean is +3.7% and the worst 13%), CCSD(T)'s by 5.4% and the ZBL formula's by 9.7%. In its changes between pairs, of a mean 0.61 Å, r²SCAN is off by 21% (the mark was a third), with the right sign in 219 of the 222 over 0.1 Å.", "doubts": ["All the methods lack spin–orbit coupling, which is strong in Ir. In rough tests of six pairs with W, Pt, Pb or Bi (smeared r²SCAN without spin, in the double-zeta basis), it raised the repulsion by 8 to 48% at 2 to 5 eV, and moved it by up to 5% near 35 eV, and by at most 0.6% over 200 eV. So the last few eV are probably too low, and the free atom's spin needn't be the real one's."], "free_atoms_in_r²SCAN": {"O": {"spin": 2, "highest_filled_level_eV": -7.9}, "Ir": {"spin": 3, "highest_filled_level_eV": -5.71}}, "energies_eV": [{"distance_Å": 0.2, "r²SCAN": 9606.0, "LDA": 9597.3, "PBE0": 9604.0, "ωB97M-V": 9605.3, "Hartree–Fock": 9602.4, "MP2": 9600.1, "CCSD(T)": 9600.9, "ZBL": 10748.5, "Kr–C": 10050.5, "Molière": 9818.0}, {"distance_Å": 0.25, "r²SCAN": 5914.9, "LDA": 5906.1, "PBE0": 5914.0, "ωB97M-V": 5915.7, "Hartree–Fock": 5915.8, "MP2": 5913.6, "CCSD(T)": 5914.4, "ZBL": 6602.9, "Kr–C": 6176.2, "Molière": 6199.6}, {"distance_Å": 0.3, "r²SCAN": 3831.7, "LDA": 3823.9, "PBE0": 3831.3, "ωB97M-V": 3832.8, "Hartree–Fock": 3835.2, "MP2": 3832.9, "CCSD(T)": 3833.7, "ZBL": 4295.1, "Kr–C": 4018.4, "Molière": 4182.9}, {"distance_Å": 0.35, "r²SCAN": 2554.8, "LDA": 2548.7, "PBE0": 2554.5, "ωB97M-V": 2555.7, "Hartree–Fock": 2556.5, "MP2": 2554.3, "CCSD(T)": 2555.4, "ZBL": 2915.2, "Kr–C": 2723.1, "Molière": 2953.2}, {"distance_Å": 0.4, "r²SCAN": 1764.6, "LDA": 1759.1, "PBE0": 1764.4, "ωB97M-V": 1765.4, "Hartree–Fock": 1766.2, "MP2": 1764.1, "CCSD(T)": 1765.2, "ZBL": 2045.5, "Kr–C": 1903.7, "Molière": 2152.3}, {"distance_Å": 0.45, "r²SCAN": 1257.2, "LDA": 1252.0, "PBE0": 1257.0, "ωB97M-V": 1258.0, "Hartree–Fock": 1259.1, "MP2": 1257.3, "CCSD(T)": 1258.2, "ZBL": 1474.2, "Kr–C": 1364.6, "Molière": 1604.9}, {"distance_Å": 0.5, "r²SCAN": 914.3, "LDA": 909.5, "PBE0": 914.2, "ωB97M-V": 915.2, "Hartree–Fock": 916.6, "MP2": 915.0, "CCSD(T)": 915.8, "ZBL": 1086.0, "Kr–C": 998.7, "Molière": 1217.0}, {"distance_Å": 0.6, "r²SCAN": 494.9, "LDA": 490.8, "PBE0": 494.8, "ωB97M-V": 495.5, "Hartree–Fock": 496.9, "MP2": 495.8, "CCSD(T)": 496.5, "ZBL": 620.6, "Kr–C": 562.4, "Molière": 725.3}, {"distance_Å": 0.7, "r²SCAN": 270.7, "LDA": 267.1, "PBE0": 270.4, "ωB97M-V": 271.0, "Hartree–Fock": 273.0, "MP2": 270.9, "CCSD(T)": 271.6, "ZBL": 373.6, "Kr–C": 333.7, "Molière": 446.5}, {"distance_Å": 0.8, "r²SCAN": 150.4, "LDA": 147.2, "PBE0": 150.2, "ωB97M-V": 150.6, "Hartree–Fock": 152.8, "MP2": 150.3, "CCSD(T)": 151.0, "ZBL": 233.8, "Kr–C": 205.8, "Molière": 281.1}, {"distance_Å": 0.9, "r²SCAN": 84.31, "LDA": 81.3, "PBE0": 84.15, "ωB97M-V": 84.44, "Hartree–Fock": 87.22, "MP2": 84.0, "CCSD(T)": 84.84, "ZBL": 150.7, "Kr–C": 130.7, "Molière": 179.9}, {"distance_Å": 1.0, "r²SCAN": 46.44, "LDA": 43.53, "PBE0": 46.38, "ωB97M-V": 46.63, "Hartree–Fock": 50.11, "MP2": 46.11, "CCSD(T)": 47.06, "ZBL": 99.59, "Kr–C": 84.89, "Molière": 116.6}, {"distance_Å": 1.1, "r²SCAN": 23.91, "LDA": 21.12, "PBE0": 23.97, "ωB97M-V": 24.19, "Hartree–Fock": 28.28, "MP2": 23.57, "CCSD(T)": 24.61, "ZBL": 67.18, "Kr–C": 56.08, "Molière": 76.34}, {"distance_Å": 1.2, "r²SCAN": 10.36, "LDA": 7.717, "PBE0": 10.53, "ωB97M-V": 10.73, "Hartree–Fock": 15.16, "MP2": 9.996, "CCSD(T)": 11.07, "ZBL": 46.15, "Kr–C": 37.53, "Molière": 50.4}, {"distance_Å": 1.3, "r²SCAN": 2.419, "LDA": -0.091, "PBE0": 2.675, "ωB97M-V": 2.863, "Hartree–Fock": 7.473, "MP2": 2.013, "CCSD(T)": 3.079, "ZBL": 32.22, "Kr–C": 25.38, "Molière": 33.51}, {"distance_Å": 1.4, "r²SCAN": -1.961, "LDA": -4.352, "PBE0": -1.622, "ωB97M-V": -1.452, "Hartree–Fock": 3.084, "MP2": -2.396, "CCSD(T)": -1.361, "ZBL": 22.84, "Kr–C": 17.3, "Molière": 22.41}, {"distance_Å": 1.5, "r²SCAN": -4.101, "LDA": -6.391, "PBE0": -3.686, "ωB97M-V": -3.529, "Hartree–Fock": 0.694, "MP2": -4.544, "CCSD(T)": -3.564, "ZBL": 16.42, "Kr–C": 11.87, "Molière": 15.06}], "closest_approach": {"about": "The turning point of a head-on collision with that energy in the centre-of-mass frame, by interpolating each method's energies.", "values": [{"energy_eV": 1, "distance_Å": {"r²SCAN": 1.326, "LDA": 1.282, "PBE0": 1.332, "ωB97M-V": 1.335, "Hartree–Fock": 1.479, "MP2": 1.318, "CCSD(T)": 1.339, "ZBL": 2.516, "Kr–C": 2.187, "Molière": 2.209}, "formulas'_errors_in_%_of_r²SCAN's_distance": {"ZBL": 89.7, "Kr–C": 65.0, "Molière": 66.6}, "of_the_methods_but_Hartree–Fock": {"spread_in_%_of_r²SCAN's_distance": 4.3, "against_ZBL": "all stop the atoms closer together"}}, {"energy_eV": 3, "distance_Å": {"r²SCAN": 1.29, "LDA": 1.253, "PBE0": 1.294, "ωB97M-V": 1.298, "Hartree–Fock": 1.402, "MP2": 1.284, "CCSD(T)": 1.301, "ZBL": 2.081, "Kr–C": 1.877, "Molière": 1.917}, "formulas'_errors_in_%_of_r²SCAN's_distance": {"ZBL": 61.3, "Kr–C": 45.5, "Molière": 48.6}, "of_the_methods_but_Hartree–Fock": {"spread_in_%_of_r²SCAN's_distance": 3.7, "against_ZBL": "all stop the atoms closer together"}}, {"energy_eV": 10, "distance_Å": {"r²SCAN": 1.204, "LDA": 1.179, "PBE0": 1.205, "ωB97M-V": 1.207, "Hartree–Fock": 1.261, "MP2": 1.2, "CCSD(T)": 1.211, "ZBL": 1.658, "Kr–C": 1.546, "Molière": 1.604}, "formulas'_errors_in_%_of_r²SCAN's_distance": {"ZBL": 37.7, "Kr–C": 28.5, "Molière": 33.3}, "of_the_methods_but_Hartree–Fock": {"spread_in_%_of_r²SCAN's_distance": 2.7, "against_ZBL": "all stop the atoms closer together"}}, {"energy_eV": 30, "distance_Å": {"r²SCAN": 1.068, "LDA": 1.054, "PBE0": 1.068, "ωB97M-V": 1.069, "Hartree–Fock": 1.09, "MP2": 1.066, "CCSD(T)": 1.071, "ZBL": 1.32, "Kr–C": 1.257, "Molière": 1.327}, "formulas'_errors_in_%_of_r²SCAN's_distance": {"ZBL": 23.7, "Kr–C": 17.7, "Molière": 24.3}, "of_the_methods_but_Hartree–Fock": {"spread_in_%_of_r²SCAN's_distance": 1.6, "against_ZBL": "all stop the atoms closer together"}}, {"energy_eV": 100, "distance_Å": {"r²SCAN": 0.871, "LDA": 0.865, "PBE0": 0.87, "ωB97M-V": 0.871, "Hartree–Fock": 0.875, "MP2": 0.87, "CCSD(T)": 0.872, "ZBL": 0.999, "Kr–C": 0.962, "Molière": 1.036}, "formulas'_errors_in_%_of_r²SCAN's_distance": {"ZBL": 14.7, "Kr–C": 10.4, "Molière": 19.0}, "of_the_methods_but_Hartree–Fock": {"spread_in_%_of_r²SCAN's_distance": 0.7, "against_ZBL": "all stop the atoms closer together"}}, {"energy_eV": 300, "distance_Å": {"r²SCAN": 0.683, "LDA": 0.681, "PBE0": 0.683, "ωB97M-V": 0.683, "Hartree–Fock": 0.684, "MP2": 0.683, "CCSD(T)": 0.683, "ZBL": 0.746, "Kr–C": 0.721, "Molière": 0.786}, "formulas'_errors_in_%_of_r²SCAN's_distance": {"ZBL": 9.3, "Kr–C": 5.7, "Molière": 15.1}, "of_the_methods_but_Hartree–Fock": {"spread_in_%_of_r²SCAN's_distance": 0.4, "against_ZBL": "all stop the atoms closer together"}}, {"energy_eV": 1000, "distance_Å": {"r²SCAN": 0.4858, "LDA": 0.485, "PBE0": 0.4858, "ωB97M-V": 0.486, "Hartree–Fock": 0.4862, "MP2": 0.4859, "CCSD(T)": 0.486, "ZBL": 0.514, "Kr–C": 0.4998, "Molière": 0.537}, "formulas'_errors_in_%_of_r²SCAN's_distance": {"ZBL": 5.8, "Kr–C": 2.9, "Molière": 10.5}, "of_the_methods_but_Hartree–Fock": {"spread_in_%_of_r²SCAN's_distance": 0.2, "against_ZBL": "all stop the atoms closer together"}}, {"energy_eV": 3000, "distance_Å": {"r²SCAN": 0.3297, "LDA": 0.3294, "PBE0": 0.3297, "ωB97M-V": 0.3297, "Hartree–Fock": 0.3298, "MP2": 0.3297, "CCSD(T)": 0.3297, "ZBL": 0.3461, "Kr–C": 0.3371, "Molière": 0.3476}, "formulas'_errors_in_%_of_r²SCAN's_distance": {"ZBL": 5.0, "Kr–C": 2.3, "Molière": 5.4}, "of_the_methods_but_Hartree–Fock": {"spread_in_%_of_r²SCAN's_distance": 0.1, "against_ZBL": "all stop the atoms closer together"}}]}, "momentum_transfer_cross_section": {"about": "The classical scattering integral of 1 − cos θ over the impact area, at that energy in the centre-of-mass frame, by our own quadrature. A calculated curve counts only where it's positive, so the pair's attraction is left out. The nuclear stopping is the energy that the moving atom loses to one at rest, integrated over the impact area, and so is that area times half its loss in a head-on collision. It's for the elements' mean masses, and leaves out electronic stopping.", "values": [{"energy_eV": 100, "area_Å²": {"r²SCAN": 2.76, "LDA": 2.72, "PBE0": 2.75, "ωB97M-V": 2.76, "MP2": 2.75, "CCSD(T)": 2.76, "ZBL": 3.73, "Kr–C": 3.44, "Molière": 3.94}, "formulas'_errors_in_%_of_r²SCAN's_area": {"ZBL": 35.1, "Kr–C": 24.8, "Molière": 42.9}, "nuclear_stopping": {"O on Ir": {"energy_in_the_laboratory_eV": 108, "eV_Å²": {"r²SCAN": 42.4, "ZBL": 57.3}}, "Ir on O": {"energy_in_the_laboratory_eV": 1301, "eV_Å²": {"r²SCAN": 509.0, "ZBL": 688.0}}}}, {"energy_eV": 300, "area_Å²": {"r²SCAN": 1.75, "LDA": 1.74, "PBE0": 1.75, "ωB97M-V": 1.75, "MP2": 1.75, "CCSD(T)": 1.75, "ZBL": 2.15, "Kr–C": 2.0, "Molière": 2.36}, "formulas'_errors_in_%_of_r²SCAN's_area": {"ZBL": 22.4, "Kr–C": 14.3, "Molière": 34.9}, "nuclear_stopping": {"O on Ir": {"energy_in_the_laboratory_eV": 325, "eV_Å²": {"r²SCAN": 80.8, "ZBL": 98.9}}, "Ir on O": {"energy_in_the_laboratory_eV": 3904, "eV_Å²": {"r²SCAN": 971.0, "ZBL": 1190.0}}}}, {"energy_eV": 1000, "area_Å²": {"r²SCAN": 0.942, "LDA": 0.939, "PBE0": 0.942, "ωB97M-V": 0.942, "MP2": 0.943, "CCSD(T)": 0.943, "ZBL": 1.07, "Kr–C": 1.0, "Molière": 1.18}, "formulas'_errors_in_%_of_r²SCAN's_area": {"ZBL": 13.2, "Kr–C": 6.7, "Molière": 25.6}, "nuclear_stopping": {"O on Ir": {"energy_in_the_laboratory_eV": 1083, "eV_Å²": {"r²SCAN": 145.0, "ZBL": 164.0}}, "Ir on O": {"energy_in_the_laboratory_eV": 13014, "eV_Å²": {"r²SCAN": 1740.0, "ZBL": 1970.0}}}}, {"energy_eV": 3000, "area_Å²": {"r²SCAN": 0.46, "LDA": 0.459, "PBE0": 0.46, "ωB97M-V": 0.46, "MP2": 0.46, "CCSD(T)": 0.46, "ZBL": 0.509, "Kr–C": 0.483, "Molière": 0.537}, "formulas'_errors_in_%_of_r²SCAN's_area": {"ZBL": 10.6, "Kr–C": 4.9, "Molière": 16.8}, "nuclear_stopping": {"O on Ir": {"energy_in_the_laboratory_eV": 3250, "eV_Å²": {"r²SCAN": 212.0, "ZBL": 235.0}}, "Ir on O": {"energy_in_the_laboratory_eV": 39043, "eV_Å²": {"r²SCAN": 2550.0, "ZBL": 2820.0}}}}]}, "electronic_states": {"about": "In r²SCAN. The screening is the energy as a share of the bare nuclei's repulsion. The spin is the excess of electrons with one spin over those with the other, or 2S. Where S² is well over S(S + 1), the determinant mixes several spin states, and its spin needn't be the true ground state's. Other methods' spins are given where their lowest configuration's differs. A dipole is positive if the second atom's end is. The next configuration's energy is over the lowest's, and is given only where one that was run lies within 1 eV. It has to differ in its numbers of σ, π, δ or φ electrons, or of doubly filled orbitals.", "values": [{"distance_Å": 0.2, "screening": 0.217, "electrons": "30 σ, 35 π, 16 δ, 4 φ", "spin": 1, "S²": 0.76, "highest_filled_level_eV": -5.05, "dipole_D": 0.06, "starts_tried": 6}, {"distance_Å": 0.25, "screening": 0.167, "electrons": "30 σ, 35 π, 16 δ, 4 φ", "spin": 1, "S²": 0.76, "highest_filled_level_eV": -5.05, "dipole_D": -0.37, "starts_tried": 6}, {"distance_Å": 0.3, "screening": 0.13, "electrons": "30 σ, 35 π, 16 δ, 4 φ", "spin": 1, "S²": 0.76, "highest_filled_level_eV": -4.61, "dipole_D": 0.06, "next_configuration_eV": 0.83, "starts_tried": 9}, {"distance_Å": 0.35, "screening": 0.101, "electrons": "31 σ, 34 π, 16 δ, 4 φ", "spin": 3, "S²": 3.75, "highest_filled_level_eV": -4.81, "dipole_D": 0.68, "next_configuration_eV": 0.54, "starts_tried": 11}, {"distance_Å": 0.4, "screening": 0.0796, "electrons": "31 σ, 34 π, 16 δ, 4 φ", "spin": 3, "S²": 3.76, "highest_filled_level_eV": -4.98, "dipole_D": 0.33, "next_configuration_eV": 0.92, "starts_tried": 11}, {"distance_Å": 0.45, "screening": 0.0638, "electrons": "31 σ, 34 π, 16 δ, 4 φ", "spin": 3, "S²": 3.76, "highest_filled_level_eV": -5.09, "dipole_D": -0.38, "starts_tried": 11}, {"distance_Å": 0.5, "screening": 0.0515, "electrons": "31 σ, 34 π, 16 δ, 4 φ", "spin": 3, "S²": 3.76, "highest_filled_level_eV": -5.02, "dipole_D": -1.31, "starts_tried": 12}, {"distance_Å": 0.6, "screening": 0.0335, "electrons": "31 σ, 34 π, 16 δ, 4 φ", "spin": 3, "S²": 3.76, "highest_filled_level_eV": -4.38, "dipole_D": -1.53, "spin_in_other_methods": {"LDA": 1, "ωB97M-V": 1}, "next_configuration_eV": 0.21, "starts_tried": 13}, {"distance_Å": 0.7, "screening": 0.0214, "electrons": "32 σ, 33 π, 16 δ, 4 φ", "spin": 1, "S²": 0.76, "highest_filled_level_eV": -3.8, "dipole_D": -3.89, "next_configuration_eV": 0.95, "starts_tried": 11}, {"distance_Å": 0.8, "screening": 0.0136, "electrons": "32 σ, 33 π, 16 δ, 4 φ", "spin": 1, "S²": 0.76, "highest_filled_level_eV": -3.46, "dipole_D": -3.44, "starts_tried": 10}, {"distance_Å": 0.9, "screening": 0.00855, "electrons": "32 σ, 33 π, 16 δ, 4 φ", "spin": 1, "S²": 0.76, "highest_filled_level_eV": -3.28, "dipole_D": -3.13, "starts_tried": 10}, {"distance_Å": 1.0, "screening": 0.00524, "electrons": "32 σ, 33 π, 16 δ, 4 φ", "spin": 1, "S²": 0.75, "highest_filled_level_eV": -3.26, "dipole_D": -2.77, "starts_tried": 10}, {"distance_Å": 1.1, "screening": 0.00297, "electrons": "32 σ, 33 π, 16 δ, 4 φ", "spin": 1, "S²": 0.76, "highest_filled_level_eV": -3.49, "dipole_D": -2.11, "starts_tried": 10}, {"distance_Å": 1.2, "screening": 0.0014, "electrons": "32 σ, 33 π, 16 δ, 4 φ", "spin": 1, "S²": 0.76, "highest_filled_level_eV": -4.0, "dipole_D": -1.21, "starts_tried": 30}, {"distance_Å": 1.3, "screening": 0.000355, "electrons": "32 σ, 33 π, 16 δ, 4 φ", "spin": 1, "S²": 0.76, "highest_filled_level_eV": -4.65, "dipole_D": -0.32, "starts_tried": 32}, {"distance_Å": 1.4, "screening": -0.00031, "electrons": "32 σ, 33 π, 16 δ, 4 φ", "spin": 1, "S²": 0.77, "highest_filled_level_eV": -5.3, "dipole_D": 0.46, "spin_in_other_methods": {"Hartree–Fock": 3}, "next_configuration_eV": 0.73, "starts_tried": 31}, {"distance_Å": 1.5, "screening": -0.000694, "electrons": "32 σ, 33 π, 16 δ, 4 φ", "spin": 1, "S²": 0.77, "highest_filled_level_eV": -5.85, "dipole_D": 1.14, "spin_in_other_methods": {"Hartree–Fock": 3}, "next_configuration_eV": 0.29, "starts_tried": 37}]}, "convergence_with_the_basis": [{"distance_Å": 0.35, "r²SCAN_eV": {"double_zeta": 2574.2, "triple_zeta": 2554.8, "quadruple_zeta": 2552.7}, "triple_over_quadruple_in_%": 0.1}, {"distance_Å": 0.7, "r²SCAN_eV": {"double_zeta": 276.8, "triple_zeta": 270.7, "quadruple_zeta": 269.6}, "triple_over_quadruple_in_%": 0.4}, {"distance_Å": 1.1, "r²SCAN_eV": {"double_zeta": 24.79, "triple_zeta": 23.91, "quadruple_zeta": 23.73}, "triple_over_quadruple_in_%": 0.8}, {"distance_Å": 1.3, "r²SCAN_eV": {"double_zeta": 2.794, "triple_zeta": 2.419, "quadruple_zeta": 2.367}, "triple_over_quadruple_in_%": 2.2}], "against_VASP": {"about": "How close VASP's PAW files can come. These are other runs than those above: r²SCAN without spin and with Fermi smearing of 0.3 eV, for the pair and its atoms, so that both codes treat spin and occupations alike. The values are free energies. VASP had its PBE-made files, a cubic box of 11 Å and the stated cutoff. Its error is against PySCF with all electrons, and includes those of its frozen cores, its overlapping spheres, its cutoff and its box, and that of PySCF's basis. The box's reached 3.5% in tests with Cs, at 3 eV. VASP's error is given as a percentage only where the all-electron repulsion is over 3 eV. A null is a run that didn't converge or finish, as VASP's may not where its spheres overlap far.", "values": [{"distance_Å": 0.8, "all_electrons_eV": 147.7, "VASP_eV": {"O and Ir at 400 eV": 136.3, "O_h_GW and Ir_sv_GW at 900 eV": 160.1}, "error_in_%": {"O and Ir at 400 eV": -7.7, "O_h_GW and Ir_sv_GW at 900 eV": 8.3}}, {"distance_Å": 0.9, "all_electrons_eV": 81.59, "VASP_eV": {"O and Ir at 400 eV": 82.25, "O_h_GW and Ir_sv_GW at 900 eV": 90.59}, "error_in_%": {"O and Ir at 400 eV": 0.8, "O_h_GW and Ir_sv_GW at 900 eV": 11.0}}, {"distance_Å": 1.0, "all_electrons_eV": 43.7, "VASP_eV": {"O and Ir at 400 eV": 46.59, "O_h_GW and Ir_sv_GW at 900 eV": 49.07}, "error_in_%": {"O and Ir at 400 eV": 6.6, "O_h_GW and Ir_sv_GW at 900 eV": 12.3}}, {"distance_Å": 1.1, "all_electrons_eV": 21.21, "VASP_eV": {"O and Ir at 400 eV": 23.65, "O_h_GW and Ir_sv_GW at 900 eV": 23.9}, "error_in_%": {"O and Ir at 400 eV": 11.5, "O_h_GW and Ir_sv_GW at 900 eV": 12.7}}, {"distance_Å": 1.2, "all_electrons_eV": 7.708, "VASP_eV": {"O and Ir at 400 eV": 9.455, "O_h_GW and Ir_sv_GW at 900 eV": 8.799}, "error_in_%": {"O and Ir at 400 eV": 22.7, "O_h_GW and Ir_sv_GW at 900 eV": 14.2}}, {"distance_Å": 1.3, "all_electrons_eV": -0.2, "VASP_eV": {"O and Ir at 400 eV": 1.026, "O_h_GW and Ir_sv_GW at 900 eV": 0.189}}, {"distance_Å": 1.4, "all_electrons_eV": -4.563, "VASP_eV": {"O and Ir at 400 eV": -3.719, "O_h_GW and Ir_sv_GW at 900 eV": -4.407}}, {"distance_Å": 1.5, "all_electrons_eV": -6.715, "VASP_eV": {"O and Ir at 400 eV": -6.157, "O_h_GW and Ir_sv_GW at 900 eV": -6.629}}, {"distance_Å": 1.6, "all_electrons_eV": -7.547, "VASP_eV": {"O and Ir at 400 eV": -7.185, "O_h_GW and Ir_sv_GW at 900 eV": -7.485}}, {"distance_Å": 1.8, "all_electrons_eV": -7.283, "VASP_eV": {"O and Ir at 400 eV": -7.118, "O_h_GW and Ir_sv_GW at 900 eV": -7.244}}, {"distance_Å": 2.0, "all_electrons_eV": -6.08, "VASP_eV": {"O and Ir at 400 eV": -5.998, "O_h_GW and Ir_sv_GW at 900 eV": -6.053}}]}, "run_times": ["a free atom's levels in PySCF, in r²SCAN and then Hartree–Fock, to choose its frozen core, 2 runs (1 atoms): 2 to 10 s each on 16 vCPUs (AMD EPYC).", "all-electron runs of a free atom in PySCF: a search of its configurations in r²SCAN, and then LDA, PBE0, ωB97M-V, Hartree–Fock, MP2 and CCSD(T), 2 runs (1 atoms): 7 to 340 s each on 16 vCPUs (AMD EPYC).", "all-electron runs of the pair at each distance in PySCF: a search of its configurations in r²SCAN, and then LDA, PBE0, ωB97M-V, Hartree–Fock, MP2 and CCSD(T) (2 atoms): 3,456 s on 32 vCPUs (Intel Xeon).", "a search of the pair's configurations, in all-electron Hartree–Fock in PySCF (2 atoms): 1,392 s on 16 vCPUs (AMD EPYC).", "all-electron runs of a free atom in PySCF, from each high-spin filling of its s and d orbitals: r²SCAN, LDA, PBE0, ωB97M-V, Hartree–Fock, MP2 and CCSD(T) (1 atoms): 779 s on 16 vCPUs (AMD EPYC).", "all-electron r²SCAN single points without spin in PySCF, of the pair and its atoms (2 atoms): 76 s on 16 vCPUs (AMD EPYC)."]}